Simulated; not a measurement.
{"formula": "TbAgPb", "space_group": "P6_3mc", "property": "Seebeck coefficient against doping and temperature", "of": {"carriers": "holes"}, "method": {"name": "Boltzmann equation at a constant relaxation time, on r²SCAN's bands with spin–orbit coupling", "program": "VASP 6.6.1 and BoltzTraP2 26.3.1", "known_error": "In our tests on six undoped semimetals at 300 K, it had the wrong sign in four, and missed the measured coefficients by 9 to 177 μV/K. In later tests with our DFT code on ScAs and WSi₂, whose bands overlap by over 1 eV, it had the right signs, and missed their small coefficients by up to 7 μV/K. Our only test on a doped crystal whose bands overlap by over 0.1 eV in r²SCAN was Cu₃SbSe₄, which is really a semiconductor, and there it missed measured coefficients by up to 340 μV/K."}, "notes": ["The bands are VASP's, with its own PAW files, since our DFT code can't give spin–orbit coupling with the PAW files that we made to hold 4f in the core. So their gap without the coupling can differ from the ground state's.", "Each mass is that of one parabolic band with as many holes and the same conductivity or Seebeck coefficient. Those are of the holes alone, and count the undoped crystal's own among them.", "The values without an axis are for grains of all orientations side by side.", "While one sign of carrier conducts, the coefficient depends on how the relaxation time changes with energy, and not on its length. The second set of values has scattering in proportion to the density of states, which in doped crystals missed measurements by more, nearly always falling short, and sometimes had the wrong sign. Among undoped semimetals it had the measured sign in CoSi, NbP, NbAs, TaAs and ScAs, but on r²SCAN's bands not in Fe₂VAl.", "Doping only moves the Fermi level in the static crystal's bands, which is crude at 10²¹ per cm³. Phonon drag and polarons are left out, and whether the crystal can be so doped or so heated isn't calculated.", "The remaining notes are on the crystal's structure and ground state.", "Tb is calculated as trivalent, with its 4f electrons held in the core, so their moment and levels are left out. Its PAW file is pslibrary's, regenerated with an added f projector that was set by agreement with VASP.", "The ground state's values with spin–orbit coupling are our DFT code's without it, plus the changes that VASP finds in r²SCAN, since our DFT code can't add it with our PAW files that hold 4f electrons in the core."], "caution": "Some of these results are doubtful; see the notes after them.", "values": {"net_doping_per_cm3": [1e+18, 1e+19, 1e+20, 1e+21], "seebeck_coefficient_microvolt_per_K": {"300 K": [-16, -16, -16, 11], "600 K": [-28, -28, -26, 20], "900 K": [-33, -33, -30, 25]}, "seebeck_coefficient_with_scattering_by_density_of_states_microvolt_per_K": {"300 K": [6, 6, 5, -17], "600 K": [16, 16, 16, -18], "900 K": [19, 19, 18, -12]}, "seebeck_coefficient_by_axis_microvolt_per_K": {"a": {"300 K": [-14, -14, -15, 5], "600 K": [-25, -25, -24, 11], "900 K": [-30, -29, -28, 14]}, "c": {"300 K": [-26, -26, -23, 30], "600 K": [-43, -42, -36, 54], "900 K": [-48, -47, -39, 64]}}, "conductivity_over_relaxation_time_1e18_per_ohm_m_s": {"300 K": [60, 60, 57, 52], "600 K": [60, 60, 58, 54], "900 K": [61, 61, 59, 57]}, "conductivity_over_relaxation_time_by_axis_1e18_per_ohm_m_s": {"a": {"300 K": [76, 75, 73, 61], "600 K": [75, 75, 72, 63], "900 K": [75, 75, 73, 66]}, "c": {"300 K": [28, 28, 26, 35], "600 K": [30, 30, 28, 36], "900 K": [33, 33, 32, 38]}}, "undoped_seebeck_coefficient_microvolt_per_K": {"300 K": -16, "600 K": -28, "900 K": -33}, "undoped_seebeck_coefficient_with_scattering_by_density_of_states_microvolt_per_K": {"300 K": 6, "600 K": 16, "900 K": 19}, "undoped_seebeck_coefficient_by_axis_microvolt_per_K": {"a": {"300 K": -14, "600 K": -25, "900 K": -30}, "c": {"300 K": -26, "600 K": -43, "900 K": -48}}, "undoped_conductivity_over_relaxation_time_1e18_per_ohm_m_s": {"300 K": 60, "600 K": 60, "900 K": 61}, "undoped_conductivity_over_relaxation_time_by_axis_1e18_per_ohm_m_s": {"a": {"300 K": 76, "600 K": 75, "900 K": 75}, "c": {"300 K": 28, "600 K": 30, "900 K": 33}}, "undoped_carriers_of_each_sign_per_cm3": {"300 K": 3.5e+20, "600 K": 3.8e+20, "900 K": 4.4e+20}, "fermi_level_below_the_valence_band_top_eV": {"300 K": [0.71, 0.71, 0.73, 0.98], "600 K": [0.72, 0.72, 0.74, 0.97], "900 K": [0.74, 0.74, 0.76, 0.96]}, "conductivity_mass_in_electron_masses": {"300 K": [0.28, 0.28, 0.29, 0.54], "600 K": [0.3, 0.3, 0.31, 0.54], "900 K": [0.34, 0.34, 0.35, 0.55]}, "seebeck_mass_in_electron_masses": {"300 K": [0.24, 0.24, 0.24, 0.36], "600 K": [0.24, 0.24, 0.24, 0.44], "900 K": [0.27, 0.27, 0.28, 0.5]}, "highest_power_factor_over_relaxation_time_1e10_W_per_m_K2_s": {"300 K": 0.6, "600 K": 2.2, "900 K": 3.6}, "doping_at_that_power_factor_per_cm3": {"300 K": 1e+21, "600 K": 1e+21, "900 K": 1e+21}, "seebeck_coefficient_at_that_power_factor_microvolt_per_K": {"300 K": 11, "600 K": 20, "900 K": 25}, "overlap_of_these_bands_eV": 0.86}, "structure": {"cell": {"a": 4.776, "c": 7.532}, "sites": [["Tb", "2a", 0, 0, 0], ["Ag", "2b", "1/3", "2/3", 0.1817], ["Pb", "2b", "1/3", "2/3", 0.7809]], "relaxed_in": "r²SCAN", "starting_structure": "a calculated one from the Materials Project"}, "ground_state": {"method": "r²SCAN", "program": "our DFT code", "energy_above_hull_meV_per_atom": 0, "magnetic_order_without_4f_moments": "none"}, "notes_on_the_results": {"notes": ["The undoped crystal's own electrons and holes change the coefficient by 10 μV/K or more up to 10²⁰ per cm³ at 300 K, up to 10²⁰ at 600 K and up to 10²¹ at 900 K, and the second set's often at heavier doping and lower temperature too. Those values, of which some even have their sign reversed, hang on the overlap, and on giving electrons and holes the same relaxation time. r²SCAN can close a real gap. In our DFT code and without spin–orbit coupling, HSE06 gives these bands no gap.", "The bands have an overlap of 0.86 eV, against an overlap of 0.88 eV without spin–orbit coupling. A narrow gap or an overlap can change much with the method, and these results with it. The 4f electrons of Tb are held in the core. That leaves out their moments, which would scatter the carriers, and their levels, which may lie in the gap and trap them.", "Within 0.3 eV of their top, the valence bands have maxima at a point near k = (0, 0, 0.15) (2 valleys). Here k is in the reciprocal axes of the conventional cell. Valleys with a barrier of under 15 meV between them count as one.", "BoltzTraP2 interpolated the bands from 667 k-points that symmetry leaves distinct, and misses further points in and around the overlap by about 2 meV.", "If the real crystal has a gap, even HSE06 may leave it too narrow or closed, since the structure was relaxed without one, which can move the bonds that set it.", "The undoped values hang on the overlap, and the coefficient above all on the assumption that electrons and holes have the same relaxation time. At 300, 600 and 900 K the two sets disagree even in its sign, so the bands alone don't settle it.", "The highest power factor is sought among the dopings of 10¹⁷ to 10²¹ per cm³ that give the coefficient the carriers' own sign, and leave the Fermi level within 0.5 eV of the overlap. At 300, 600 and 900 K it is still rising at one of those limits. At 300, 600 and 900 K its coefficient is under 100 μV/K in size, so the carriers' own conduction of heat would leave a poor thermoelectric.", "The remaining notes are on the crystal's structure and ground state.", "Learned potentials relaxed some other structures of this formula and put them higher, and DFT didn't calculate them, so one may still be lower."]}, "run_times": {"this_property": ["VASP, r²SCAN single point, 2 runs (6 atoms): 56 s (48 k-points, light settings) and 3.6 min (486 k-points) on 4 vCPUs (AMD EPYC).", "VASP, r²SCAN single point with band energies (6 atoms, 384 k-points, bands at 88 k-points): 2.5 min on 16 vCPUs (AMD EPYC).", "VASP, r²SCAN+SOC single point with band energies, 4 runs (6 atoms, 486 k-points): from 22 min (bands at 30 k-points) to 49 min (bands at 245 k-points) on 16 vCPUs, summing to 2.4 h.", "BoltzTraP2, band interpolation and Boltzmann transport (6 atoms, 22 bands, 667 irreducible k-points): 33 s on 4 vCPUs (Intel Xeon).", "BoltzTraP2, band interpolation and search for valleys (6 atoms, 22 bands, 667 irreducible k-points): 25 s on 4 vCPUs (Intel Xeon).", "Together these used 40 vCPU-hours."]}}